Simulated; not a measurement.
{"formula": "Zn2SiTe4", "space_group": "P-42m", "property": "one free layer's structure and bands, and the energy to peel it off the crystal", "method": {"name": "r²SCAN+rVV10, with HSE06 for the gap that is marked so", "program": "dft", "known_error": "In our tests its exfoliation energies lay within the wide scatter of measurements for three crystals and 35% under the one measurement for a fourth, the gaps of 11 monolayers were on average a fifth narrower than tunnelling spectra give on a substrate (which itself narrows them), and the ionisation energies of three dichalcogenides were within 0.15 eV of the usual values on a substrate, so that with the narrow gaps their affinities came out 0.4 to 0.6 eV too large, while wide-gap BN's ionisation energy was 1.5 eV too small. Those tests were all without HSE06."}, "notes": ["Energies are for each Å² that the layer has in the crystal.", "The layer's other figures leave out spin–orbit coupling.", "The shortest contact between the crystal's layers is Te–Te.", "The layer was relaxed with about 14 Å of vacuum between its images, keeping its symmetry, and wasn't tested for distortions or unstable vibrations. Its cell is converged to about 0.3% by its stress, with any steps made between relaxations in fixed cells.", "The space group and the ground state are the bulk crystal's, as are the sizes of the errors in the later notes, though their warnings about the method hold for the layer too."], "caution": "Some of these results are doubtful; see the notes after them.", "structure": {"free_layer": {"layer_group_in_its_standard_setting": "p-42m", "cell": {"a": 6.235, "b": 6.235, "gamma": 90.0}, "columns": ["element", "x", "y", "height_Å"], "atoms": [["Zn", 0.0, 0.5, 0.0], ["Zn", 0.5, 0.0, 0.0], ["Si", 0.0, 0.0, 0.0], ["Te", 0.2313, 0.7687, -1.494], ["Te", 0.7687, 0.2313, -1.494], ["Te", 0.2313, 0.2313, 1.494], ["Te", 0.7687, 0.7687, 1.494]], "relaxed_in": "r²SCAN+rVV10"}, "bulk_crystal": {"cell": {"a": 6.43, "c": 5.267}, "sites": [["Zn", "2e", 0.5, 0, 0], ["Si", "1a", 0, 0, 0], ["Te", "4n", 0.2324, 0.2324, 0.2662]], "relaxed_in": "r²SCAN+rVV10", "starting_structure": "a calculated one from the Alexandria database"}}, "values": {"exfoliation_energy_meV_per_Å2": 14.8, "exfoliation_energy_meV_per_atom": 88, "exfoliation_energy_from_a_better_stacking_meV_per_Å2": 18.2, "layer_band_gap_eV": 1.44, "layer_gap_is_direct": false, "layer_least_direct_gap_eV": 1.78, "layer_valence_top_at": "X", "layer_conduction_bottom_at": "Γ", "layer_band_gap_hse06_eV": 1.95, "layer_band_gap_with_spin_orbit_eV": 1.43, "layer_ionisation_energy_eV": 5.56, "layer_electron_affinity_eV": 4.11, "layer_magnetic_order": "none", "layer_thickness_between_outermost_nuclei_Å": 2.99, "layer_strain_when_freed_percent": -3.0, "layer_spacing_in_the_crystal_Å": 5.27, "shortest_contact_between_layers_Å": 3.87}, "ground_state": {"method": "r²SCAN+rVV10", "program": "dft", "energy_above_hull_meV_per_atom": 123, "magnetic_order": "none"}, "notes_on_the_results": {"notes": ["By an estimate from runs of rigid layers, the crystal would gain 3.4 meV/Å² by sliding its layers to another stacking.", "Where the edges lie is less sure than the gap, since other valleys may come close.", "In HSE06, by the DFT code, at the same positions and without spin–orbit coupling, the layer's gap is 1.95 eV, indirect by 0.31 eV. The crystal's gap in HSE06 is 0.53 eV.", "In the DFT code's r²SCAN+rVV10, the layer's gap is 1.43 eV with spin–orbit coupling and 1.44 eV without.", "The remaining notes are on the crystal's structure and ground state.", "In r²SCAN+rVV10, a gap as narrow as this crystal's is often half the real one, or less."]}, "run_times": {"this_property": ["r²SCAN+rVV10 single point, 5 runs (7 atoms, 1,053 k-points): 12 to 28 s each on 16 vCPUs (AMD EPYC), summing to 99 s.", "r²SCAN+rVV10 single point, 3 runs (7 atoms, cell with vacuum): from 12 s (16 k-points) to 17 s (81 k-points) on 4 vCPUs (AMD EPYC), summing to 42 s.", "r²SCAN+rVV10 relaxation in a fixed cell, 4 runs (7 atoms, 81 k-points, cell with vacuum): from 9 s to 14 s (both of those: 5 steps) on 16 vCPUs, summing to 46 s.", "r²SCAN+rVV10 single point with band energies, 8 runs (7 atoms, 16 k-points, cell with vacuum): from 14 s (bands at 4 k-points) to 28 s (bands at 30 k-points) on 4 vCPUs (AMD EPYC), summing to 2.9 min.", "HSE06 single point with band energies (7 atoms, 36 k-points, bands at 4 k-points): 20 s on 32 vCPUs (AMD EPYC).", "HSE06 single point with band energies, 2 runs (7 atoms, 5×5×5 k-mesh): 16 s (bands at 3 k-points) and 28 s (bands at 5 k-points) on 16 vCPUs (AMD EPYC).", "r²SCAN+rVV10+SOC single point with band energies (7 atoms, 16 k-points, bands at 11 k-points, cell with vacuum): 15 s on 16 vCPUs (AMD EPYC).", "Together these used 79 vCPU-minutes."]}}